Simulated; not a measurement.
{"material": "amorphous SiO₂/largely crystalline HfO₂ with an oxide layer of 50% Al and 50% Ra", "family": "dipole layers between amorphous silica and largely crystalline hafnia", "design": {"dopant": "Ra", "codopant": "Al", "share": 50}, "added_cations_1e14_per_cm2": {"Al": 3.63, "Ra": 3.63}, "method": "Learned potentials made this structure. NEP89 quenched the two films, and PET-MAD relaxed them, and then, with every mass set to 25 u, melted the middle of the stack at 5000 K, held it at 3200 K for 4.5 ps, cooled it to 1400 K in 9 ps and then to 100 K, and relaxed it. r²SCAN at 500 eV (PAW, Γ point, dipole correction) then relaxed it for up to 12 steps, towards 0.12 eV/Å. Atoms tagged 0 stayed where the potentials put them, and those tagged 2 moved as one body. The undoped stacks' and crystalline oxides' values were calculated beforehand in the DFT code, with the same PAW files. A threshold shift is the vacuum step of a blank, which is the same stack with a layer of HfO₂, less this stack's.", "check_against_measurements": "This method missed its check: for six elements, differences between mean shifts were 0.32 V off, where 0.25 was allowed and predicting no change gives 0.44. That supports a large change's direction, and not its size. The other quantities are unchecked. Measured with Al alone, in other stacks: +40 mV for each 10¹⁴/cm² (Suarez-Segovia et al., IEEE Electron Device Letters), and +0.12 V for 0.56 nm of its oxide (Zheng et al., IEEE Transactions on Electron Devices, 2022). No measured shift was compared for Ra.", "limits": "There is no silicon channel, gate metal or fixed charge, and the layer was put at the interface by hand. The potentials have no explicit long-range electrostatics. PET-MAD's energies favour large dipoles more than r²SCAN's do, so it probably exaggerates differences between layers. The slab's free faces can set its gap. The melt's height is fixed by an assumed volume for each oxide, which the added thickness mostly repeats.", "note": "This is one small glass. Its step scatters from glass to glass by 0.6 to 1.2 V, depending on the layer, so only the mean of many is a prediction. A state's shares are as the DFT code divides it among the atoms, and another division would give other shares.", "zero_of_the_shifts": "The blank only adds HfO₂ to HfO₂, which should shift nothing, yet its vacuum step lies 0.26 ± 0.05 V from that of the stack with no layer, for an unknown cause. So the zero of these shifts is unsure by about that much, and those from the blank were mostly more negative than the measured ones.", "threshold_shift_of_all_cells_V": {"mean": -0.494, "standard_error": 0.077, "cells": 127, "mean_from_the_stack_with_no_layer": -0.227}, "r2SCAN": {"vacuum_step_hafnia_less_silica_eV": -0.611, "slab_gap_eV": 3.84, "highest_filled_state_shares": {"O": 0.94, "Si": 0.0, "Hf": 0.02, "Al": 0.03, "Ra": 0.01}, "lowest_empty_state_shares": {"O": 0.68, "Si": 0.14, "Hf": 0.03, "Al": 0.04, "Ra": 0.12}, "threshold_shift_V": -1.333, "largest_force_left_eV_per_angstrom": 0.048, "dopants": {"Al": {"effective_coordination_number": 3.83, "oxygen_bond_angstrom": 1.776, "share_of_its_oxygens_on_Si": 0.57, "share_of_its_oxygens_on_Hf": 0.36}, "Ra": {"effective_coordination_number": 5.31, "oxygen_bond_angstrom": 2.753, "share_of_its_oxygens_on_Si": 0.32, "share_of_its_oxygens_on_Hf": 0.63}}, "Si_O_Si_bridges": 43, "oxygens_on_one_Si": 10, "O_O_bonds": 0}, "structure_from_the_learned_potentials": {"cell_angstrom": [10.5, 10.5, 29.0], "elements": "O O O O O Si Si O Si Si Si Si O O O O O O Si O O O Si O Si Si O Si Si O O O O O O Si O O O O Si O O O O Si Si Si O O O Si Si Si O O O O O O O Si O O O Si O O Si Si O O Hf Hf O Hf Hf O Hf O O O O O Hf O O O O Hf O O Hf Hf Hf Hf Hf O Hf O O Hf Hf O O O O O O O O Hf O O Hf O Hf O O O O O Hf O O Hf O O O O O Hf O O O O Hf O Hf O O O Hf O O Al Ra O Al Ra Ra O Al Al O O O O Ra O O O", "tags": "111000101010110100111100010011000101110011101011010100111101110001110000212121122211121111122121111122212111222222222221211111122122211121121222111111111111111111", "positions_angstrom": [[7.889, 1.132, 9.594], [1.059, 7.958, 9.406], [9.284, 4.799, 12.308], [3.056, 2.138, 5.17], [9.836, 2.84, 7.463], [6.588, 8.017, 8.42], [8.552, 5.182, 10.816], [6.633, 6.939, 7.216], [2.66, 8.203, 9.161], [5.746, 5.693, 6.728], [5.592, 2.719, 11.468], [9.728, 3.36, 5.909], [9.108, 9.556, 10.48], [9.462, 0.041, 16.438], [7.892, 8.933, 8.265], [1.145, 9.038, 14.857], [4.562, 0.267, 6.338], [6.863, 2.815, 7.403], [6.573, 7.269, 11.459], [1.678, 3.949, 13.012], [8.001, 2.331, 13.969], [6.332, 7.728, 9.959], [1.737, 2.535, 6.004], [1.404, 1.349, 7.08], [3.181, 6.99, 6.583], [0.386, 6.503, 9.743], [0.522, 5.616, 8.412], [4.098, 9.515, 7.204], [8.932, 9.146, 12.037], [5.463, 1.625, 19.532], [2.936, 9.624, 8.356], [5.341, 8.984, 8.093], [10.031, 4.957, 6.034], [8.582, 3.824, 9.926], [1.696, 6.51, 6.182], [8.985, 2.248, 10.144], [3.434, 7.977, 10.556], [5.108, 5.294, 16.519], [3.284, 7.019, 8.218], [5.412, 4.876, 8.089], [1.003, 8.015, 13.602], [0.02, 1.894, 9.639], [7.112, 5.777, 11.225], [1.871, 3.975, 6.772], [3.512, 5.641, 12.119], [6.883, 3.196, 5.808], [3.754, 5.707, 15.66], [3.285, 4.246, 12.946], [3.531, 8.483, 6.082], [3.773, 4.472, 14.492], [0.426, 2.668, 5.048], [3.615, 7.248, 11.984], [5.512, 3.273, 8.203], [0.095, 1.511, 8.036], [9.275, 6.434, 10.074], [7.765, 8.025, 12.253], [1.028, 5.917, 11.088], [10.333, 8.573, 12.603], [6.562, 4.777, 5.679], [6.249, 1.265, 12.054], [8.335, 10.337, 12.976], [8.54, 10.192, 9.072], [9.449, 0.382, 7.938], [4.343, 6.039, 6.003], [8.344, 2.953, 5.201], [7.806, 1.342, 12.681], [5.465, 2.845, 9.824], [5.218, 7.52, 12.338], [0.892, 5.282, 6.874], [4.426, 1.811, 5.961], [4.299, 2.592, 7.384], [5.72, 2.302, 5.113], [7.412, 1.744, 23.522], [0.402, 2.667, 19.868], [2.16, 0.6, 23.941], [0.418, 7.94, 19.768], [3.912, 1.75, 23.521], [5.702, 9.365, 20.241], [9.108, 0.152, 18.502], [2.157, 5.854, 23.949], [0.409, 3.004, 21.943], [9.16, 8.293, 23.89], [5.675, 6.865, 20.036], [2.367, 0.677, 16.581], [3.911, 2.847, 19.914], [5.664, 0.6, 23.944], [5.585, 0.294, 16.445], [9.657, 4.932, 16.435], [2.348, 1.603, 19.748], [7.408, 2.709, 19.794], [9.196, 6.802, 19.89], [0.407, 5.529, 22.134], [3.907, 7.004, 23.519], [2.092, 0.076, 18.422], [9.16, 9.661, 22.412], [5.583, 5.429, 18.573], [7.434, 7.915, 19.802], [3.832, 4.024, 18.339], [9.136, 5.262, 18.438], [9.248, 9.352, 20.17], [9.157, 5.852, 23.952], [0.409, 1.746, 23.522], [5.661, 9.665, 22.416], [5.677, 4.126, 20.274], [5.659, 5.856, 23.948], [2.092, 9.356, 20.228], [0.337, 1.266, 18.35], [2.158, 4.124, 20.341], [7.412, 0.278, 22.124], [5.659, 3.042, 23.896], [9.16, 3.038, 23.904], [2.159, 9.667, 22.413], [2.156, 8.295, 23.885], [0.409, 8.255, 21.932], [7.41, 7.001, 23.521], [0.409, 0.282, 22.126], [9.159, 4.411, 22.429], [7.419, 3.001, 21.943], [5.656, 8.296, 23.891], [3.918, 9.528, 18.342], [3.91, 8.256, 21.933], [0.564, 9.168, 18.027], [2.193, 5.374, 18.656], [0.482, 6.489, 18.101], [0.534, 3.956, 18.37], [5.836, 10.476, 18.346], [7.462, 9.222, 18.241], [7.414, 8.25, 21.934], [3.908, 5.528, 22.136], [9.112, 1.589, 20.084], [3.913, 0.282, 22.128], [5.66, 4.416, 22.426], [2.161, 3.041, 23.896], [7.507, 1.334, 18.187], [3.857, 6.625, 18.363], [6.682, 3.667, 12.113], [0.408, 7.003, 23.518], [0.67, 6.434, 13.959], [3.908, 8.065, 19.828], [9.158, 0.595, 23.942], [9.132, 4.097, 20.189], [7.411, 5.528, 22.135], [2.157, 4.414, 22.425], [3.911, 3.004, 21.939], [2.18, 5.528, 16.354], [0.557, 5.234, 12.608], [7.228, 7.277, 15.471], [8.959, 1.993, 11.729], [0.374, 6.19, 16.214], [3.826, 9.784, 14.943], [6.299, 2.861, 15.985], [3.97, 7.186, 15.132], [7.86, 4.056, 13.321], [10.497, 9.167, 16.253], [2.49, 8.039, 12.882], [7.323, 4.996, 14.593], [2.103, 6.834, 20.09], [4.143, 3.026, 12.224], [0.524, 2.5, 15.902], [7.369, 6.502, 18.148], [7.347, 4.015, 18.241], [9.821, 7.599, 15.987]]}, "structure_after_r2SCAN": {"cell_angstrom": [10.5, 10.5, 29.0], "elements": "O O O O O Si Si O Si Si Si Si O O O O O O Si O O O Si O Si Si O Si Si O O O O O O Si O O O O Si O O O O Si Si Si O O O Si Si Si O O O O O O O Si O O O Si O O Si Si O O Hf Hf O Hf Hf O Hf O O O O O Hf O O O O Hf O O Hf Hf Hf Hf Hf O Hf O O Hf Hf O O O O O O O O Hf O O Hf O Hf O O O O O Hf O O Hf O O O O O Hf O O O O Hf O Hf O O O Hf O O Al Ra O Al Ra Ra O Al Al O O O O Ra O O O", "tags": "111000101010110100111100010011000101110011101011010100111101110001110000212121122211121111122121111122212111222222222221211111122122211121121222111111111111111111", "positions_angstrom": [[7.924, 1.144, 9.602], [1.071, 7.952, 9.417], [9.335, 4.758, 12.299], [3.056, 2.138, 5.17], [9.836, 2.84, 7.463], [6.588, 8.017, 8.42], [8.577, 5.159, 10.838], [6.633, 6.939, 7.216], [2.668, 8.201, 9.167], [5.746, 5.693, 6.728], [5.699, 2.678, 11.43], [9.728, 3.36, 5.909], [9.139, 9.549, 10.462], [9.485, -0.133, 16.34], [7.892, 8.933, 8.265], [1.176, 8.938, 14.777], [4.562, 0.267, 6.338], [6.863, 2.815, 7.403], [6.6, 7.261, 11.455], [1.775, 3.871, 12.887], [8.065, 2.312, 13.961], [6.346, 7.688, 9.943], [1.737, 2.535, 6.004], [1.404, 1.349, 7.08], [3.181, 6.99, 6.583], [0.396, 6.493, 9.749], [0.522, 5.616, 8.412], [4.098, 9.515, 7.204], [8.98, 9.122, 12.02], [5.492, 1.473, 19.378], [2.936, 9.624, 8.356], [5.341, 8.984, 8.093], [10.031, 4.957, 6.034], [8.652, 3.823, 9.909], [1.696, 6.51, 6.182], [9.037, 2.249, 10.15], [3.489, 7.98, 10.524], [5.133, 5.292, 16.432], [3.284, 7.019, 8.218], [5.412, 4.876, 8.089], [1.032, 7.918, 13.537], [0.068, 1.891, 9.623], [7.144, 5.77, 11.246], [1.871, 3.975, 6.772], [3.589, 5.598, 11.995], [6.883, 3.196, 5.808], [3.802, 5.69, 15.552], [3.368, 4.22, 12.857], [3.531, 8.483, 6.082], [3.855, 4.452, 14.389], [0.426, 2.668, 5.048], [3.659, 7.208, 11.942], [5.512, 3.273, 8.203], [0.095, 1.511, 8.036], [9.293, 6.427, 10.095], [7.774, 8.053, 12.224], [1.073, 5.858, 11.04], [10.37, 8.485, 12.526], [6.562, 4.777, 5.679], [6.351, 1.229, 12.027], [8.459, 10.336, 12.968], [8.545, 10.192, 9.078], [9.449, 0.382, 7.938], [4.343, 6.039, 6.003], [8.344, 2.953, 5.201], [7.902, 1.334, 12.672], [5.508, 2.809, 9.79], [5.243, 7.52, 12.311], [0.892, 5.282, 6.874], [4.426, 1.811, 5.961], [4.299, 2.592, 7.384], [5.72, 2.302, 5.113], [7.456, 1.545, 23.385], [0.445, 2.498, 19.717], [2.203, 0.402, 23.804], [0.465, 7.77, 19.633], [3.955, 1.552, 23.384], [5.746, 9.198, 20.115], [9.124, -0.015, 18.388], [2.2, 5.655, 23.812], [0.452, 2.805, 21.806], [9.203, 8.095, 23.754], [5.718, 6.705, 19.932], [2.369, 0.593, 16.455], [3.955, 2.691, 19.771], [5.708, 0.401, 23.808], [5.604, 0.162, 16.317], [9.716, 4.782, 16.318], [2.407, 1.448, 19.579], [7.439, 2.542, 19.64], [9.241, 6.631, 19.764], [0.45, 5.33, 21.998], [3.951, 6.805, 23.382], [2.13, -0.069, 18.254], [9.204, 9.463, 22.275], [5.628, 5.292, 18.47], [7.475, 7.749, 19.666], [3.899, 3.872, 18.193], [9.158, 5.102, 18.296], [9.279, 9.175, 20.042], [9.201, 5.653, 23.815], [0.452, 1.548, 23.385], [5.704, 9.466, 22.279], [5.717, 3.96, 20.152], [5.703, 5.657, 23.811], [2.131, 9.188, 20.104], [0.356, 1.082, 18.252], [2.211, 3.956, 20.204], [7.455, 0.08, 21.987], [5.702, 2.844, 23.759], [9.204, 2.84, 23.767], [2.202, 9.469, 22.276], [2.2, 8.096, 23.748], [0.452, 8.056, 21.795], [7.454, 6.802, 23.384], [0.452, 0.083, 21.989], [9.202, 4.212, 22.292], [7.462, 2.803, 21.806], [5.699, 8.098, 23.754], [3.956, 9.378, 18.21], [3.954, 8.057, 21.796], [0.632, 8.99, 17.889], [2.232, 5.216, 18.523], [0.518, 6.334, 17.987], [0.591, 3.789, 18.236], [5.87, 10.327, 18.188], [7.477, 9.05, 18.1], [7.458, 8.052, 21.798], [3.952, 5.33, 21.999], [9.135, 1.423, 19.963], [3.956, 0.083, 21.992], [5.703, 4.218, 22.29], [2.205, 2.843, 23.759], [7.542, 1.176, 18.058], [3.893, 6.48, 18.287], [6.858, 3.598, 11.997], [0.451, 6.804, 23.381], [0.736, 6.334, 13.876], [3.94, 7.929, 19.698], [9.202, 0.396, 23.805], [9.176, 3.922, 20.04], [7.455, 5.329, 21.998], [2.2, 4.216, 22.288], [3.955, 2.805, 21.802], [2.245, 5.496, 16.241], [0.624, 5.142, 12.549], [7.133, 7.264, 15.467], [9.076, 1.959, 11.722], [0.402, 6.06, 16.112], [3.823, 9.74, 14.764], [6.115, 2.816, 15.872], [4.027, 7.146, 14.976], [7.905, 4.025, 13.327], [10.524, 9.006, 16.152], [2.5, 7.968, 12.798], [7.274, 4.977, 14.52], [2.127, 6.657, 19.974], [4.263, 3.013, 12.168], [0.338, 2.254, 15.796], [7.409, 6.346, 18.048], [7.371, 3.858, 18.104], [9.85, 7.454, 15.872]]}, "run_times": ["melt and quench of 2 cells with the learned potential PET-MAD, 64 runs (162 atoms): 1,942 to 4,843 s each on 4 vCPUs (AMD EPYC, Intel Xeon).", "r²SCAN relaxation, 128 runs (162 atoms): 213 to 3,487 s each on 16 vCPUs (AMD EPYC, Intel Xeon).", "HSE06 single point, 4 runs (162 atoms): 489 to 642 s each on 16 vCPUs (AMD EPYC)."]}